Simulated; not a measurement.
{"title": "The residual resistivity of amorphous Mo80O20", "composition, at.%": {"Mo": 80.0, "O": 20.0}, "series": ["The residual resistivity of amorphous Mo–O"], "method": "The Kubo–Greenwood formula, summed by our own script on the levels and velocities of plane-wave PAW DFT in VASP 6.6.1, in r²SCAN, PBEsol and LDA, all on structures that PBEsol relaxed at 520 eV on 2×2×2 k-points. Each method has one self-consistent run on each cell, on 8 other inequivalent k-points, at 400 eV, with a Gaussian smearing of 0.1 eV and the PBE PAW datasets O and Mo. The runs have no spin, and no moments were tried. A periodic cell conducts perfectly by itself, so each one's conductivity, as a mean over directions, was summed with an added scattering rate η of 0.1 to 0.5 eV (a Lorentzian's half width), and fitted to 1/(ρ + aη) + cη. The result is the cells' mean ρ, and the extrapolation is our own. The atoms are at rest, so it leaves out phonons, as well as grain boundaries, surfaces, spin–orbit coupling and localisation beyond the cell.", "structures found by": "Three glasses of 140 atoms in a cube were quenched on the learned potential PET-MAD-XS, which has no spin, with every mass set to 40 u. Each random packing was held at 4200 K for 4 ps, cooled to 1260 K at a fixed volume, in 20 ps, and then further at zero pressure. The learned potential PET-MAD relaxed its atoms, and PBEsol then relaxed those and its volume. That is a far faster quench than any real one, and a deposited film may be less dense, differently ordered, partly crystalline or of several phases.", "our tests": "We haven't tested the size of the glass's cell, or the speed of its quench.", "lab check": "This method missed its lab check on glasses. r²SCAN (or PBEsol, for one with moments) was off by a factor of 1.5 on average, where our limit for passing is 1.35, against the measured resistivities of 14 amorphous alloys of transition metals with Si, Al or N. It was too low for 12 of them, and sevenfold too low for the richest in Si. It also put two of Ti with Si in the wrong order, among three pairs that differ only in composition. All were of two elements, only one had N, and none had Cu, Ru, Rh, Ir, B, C, O or two transition metals.", "results": {"r²SCAN": {"the residual resistivity, in µΩ·cm": 143, "the same from each cell alone, µΩ·cm": [152, 133, 144], "the same from η of 0.2 to 0.6 eV, µΩ·cm": 143, "states at the Fermi level, per eV and atom": 0.63}, "PBEsol": {"the residual resistivity, in µΩ·cm": 135, "the same from each cell alone, µΩ·cm": [143, 127, 136], "the same from η of 0.2 to 0.6 eV, µΩ·cm": 135, "states at the Fermi level, per eV and atom": 0.68}, "LDA": {"the residual resistivity, in µΩ·cm": 134, "the same from each cell alone, µΩ·cm": [141, 126, 134], "the same from η of 0.2 to 0.6 eV, µΩ·cm": 133, "states at the Fermi level, per eV and atom": 0.69}}, "the methods' range, as % of their mean": 7, "each element's rough share of the states at the Fermi level within the atoms' spheres, in r²SCAN, %": {"Mo": 97, "O": 3}, "the relaxed cells, in PBEsol": {"density, g/cm³": 9.46, "shortest and typical distance from an atom of the first element to the nearest of the second, Å": {"O–O": [2.33, 2.55], "O–Mo": [1.95, 2.04], "Mo–Mo": [2.36, 2.53]}}, "the first cell": {"vectors, Å": [[12.553, 0.0, 0.0], [0.0, 12.553, 0.0], [0.0, 0.0, 12.553]], "atoms, Å": [["O", 1.7, 5.99, 4.36], ["O", 3.45, 0.18, 2.51], ["O", 11.41, 10.98, 3.37], ["O", 1.74, 2.93, 3.65], ["O", 1.82, 0.39, 4.78], ["O", 1.2, 8.22, 0.77], ["O", 3.93, 7.15, 7.24], ["O", 0.47, 8.41, 3.52], ["O", 0.34, 1.64, 1.53], ["O", 5.41, 1.39, 4.75], ["O", 3.19, 7.06, 1.96], ["O", 4.2, 1.86, 7.09], ["O", 4.9, 7.5, 9.66], ["O", 2.83, 12.4, 7.94], ["O", 5.19, 11.39, 3.62], ["O", 9.42, 9.99, 1.07], ["O", 10.44, 12.24, 1.16], ["O", 9.18, 6.18, 11.21], ["O", 12.07, 1.1, 3.75], ["O", 0.82, 0.43, 9.37], ["O", 11.29, 8.35, 0.81], ["O", 3.01, 3.91, 5.48], ["O", 6.7, 5.95, 11.17], ["O", 4.38, 11.89, 6.07], ["O", 2.29, 7.35, 8.88], ["O", 1.34, 1.79, 6.94], ["O", 7.07, 2.36, 9.46], ["O", 8.52, 11.2, 11.26], ["Mo", 0.58, 2.15, 5.15], ["Mo", 4.47, 9.94, 5.46], ["Mo", 5.45, 6.11, 3.85], ["Mo", 11.9, 7.06, 2.32], ["Mo", 4.76, 5.68, 8.55], ["Mo", 8.77, 3.33, 3.83], ["Mo", 2.01, 11.38, 9.5], ["Mo", 12.4, 2.53, 12.31], ["Mo", 8.83, 10.36, 8.41], ["Mo", 3.08, 6.71, 10.71], ["Mo", 4.21, 9.47, 10.09], ["Mo", 10.37, 5.36, 3.24], ["Mo", 10.38, 1.34, 4.89], ["Mo", 12.52, 3.15, 7.81], ["Mo", 4.86, 5.17, 11.61], ["Mo", 10.81, 6.84, 12.15], ["Mo", 6.8, 11.22, 4.74], ["Mo", 0.07, 12.44, 11.21], ["Mo", 11.05, 2.08, 9.96], ["Mo", 6.55, 9.96, 7.17], ["Mo", 5.06, 6.12, 1.46], ["Mo", 11.62, 9.39, 4.82], ["Mo", 9.62, 7.61, 4.36], ["Mo", 5.63, 2.12, 11.04], ["Mo", 8.94, 9.79, 5.66], ["Mo", 12.36, 11.33, 1.45], ["Mo", 1.45, 9.71, 2.1], ["Mo", 8.43, 12.48, 6.71], ["Mo", 7.18, 5.2, 7.51], ["Mo", 8.23, 10.17, 2.73], ["Mo", 11.41, 2.67, 2.59], ["Mo", 11.68, 5.7, 7.66], ["Mo", 3.77, 3.72, 10.0], ["Mo", 12.42, 6.88, 4.97], ["Mo", 3.85, 1.26, 9.01], ["Mo", 6.47, 3.91, 2.6], ["Mo", 7.12, 4.46, 9.83], ["Mo", 4.54, 11.27, 8.15], ["Mo", 2.75, 1.44, 11.7], ["Mo", 11.89, 7.53, 9.77], ["Mo", 0.96, 6.81, 11.86], ["Mo", 12.47, 0.33, 7.57], ["Mo", 9.32, 3.57, 1.25], ["Mo", 1.74, 9.33, 4.99], ["Mo", 11.49, 10.28, 9.49], ["Mo", 6.86, 0.31, 8.98], ["Mo", 9.85, 4.2, 11.43], ["Mo", 11.14, 3.78, 5.58], ["Mo", 9.71, 5.67, 6.15], ["Mo", 2.71, 3.26, 7.49], ["Mo", 2.38, 5.34, 1.25], ["Mo", 5.62, 7.86, 11.59], ["Mo", 7.87, 9.49, 12.44], ["Mo", 4.61, 4.94, 6.13], ["Mo", 1.58, 5.29, 8.98], ["Mo", 12.11, 4.88, 0.83], ["Mo", 2.33, 11.64, 6.14], ["Mo", 4.69, 1.84, 2.97], ["Mo", 1.76, 0.17, 1.36], ["Mo", 1.84, 4.23, 11.68], ["Mo", 10.76, 11.29, 6.81], ["Mo", 7.57, 5.69, 4.96], ["Mo", 1.55, 8.96, 9.96], ["Mo", 8.27, 7.7, 6.97], ["Mo", 9.71, 3.97, 8.48], ["Mo", 6.95, 8.53, 4.38], ["Mo", 0.42, 4.56, 3.4], ["Mo", 6.14, 8.7, 1.81], ["Mo", 8.4, 2.14, 11.1], ["Mo", 9.39, 6.25, 9.16], ["Mo", 3.62, 3.91, 3.49], ["Mo", 10.51, 10.98, 12.02], ["Mo", 1.26, 2.37, 9.88], ["Mo", 9.37, 8.64, 10.09], ["Mo", 6.78, 8.02, 8.94], ["Mo", 3.34, 8.41, 0.39], ["Mo", 5.66, 2.92, 8.07], ["Mo", 4.13, 8.27, 3.32], ["Mo", 10.81, 8.29, 7.22], ["Mo", 8.28, 2.85, 6.38], ["Mo", 0.93, 7.49, 7.37], ["Mo", 5.2, 10.36, 12.52], ["Mo", 4.51, 0.44, 0.66], ["Mo", 5.65, 7.51, 6.3], ["Mo", 12.51, 9.47, 12.03], ["Mo", 10.29, 1.59, 7.48], ["Mo", 6.98, 1.78, 1.16], ["Mo", 9.53, 8.07, 1.85], ["Mo", 9.8, 12.37, 9.74], ["Mo", 7.12, 12.47, 11.96], ["Mo", 6.48, 11.78, 2.06], ["Mo", 6.08, 3.3, 5.18], ["Mo", 4.64, 12.11, 10.74], ["Mo", 3.84, 10.67, 2.27], ["Mo", 9.65, 11.64, 4.23], ["Mo", 0.08, 11.9, 4.76], ["Mo", 0.48, 10.07, 7.25], ["Mo", 1.3, 4.93, 6.12], ["Mo", 4.42, 3.3, 0.61], ["Mo", 7.88, 6.98, 0.01], ["Mo", 12.05, 4.73, 10.22], ["Mo", 6.85, 10.42, 10.13], ["Mo", 2.38, 10.98, 12.11], ["Mo", 2.03, 2.94, 1.61], ["Mo", 7.47, 1.14, 4.17], ["Mo", 7.92, 6.03, 2.39], ["Mo", 10.26, 1.2, 12.37], ["Mo", 2.96, 7.15, 5.42], ["Mo", 7.11, 4.29, 0.1], ["Mo", 9.08, 0.83, 2.23], ["Mo", 3.09, 9.01, 7.6], ["Mo", 5.89, 0.61, 6.58]]}, "run_times": ["melting and quenching, on the learned potential PET-MAD-XS, 3 runs (140 atoms): 808 to 837 s each on 4 vCPUs (Intel Xeon).", "relaxations with the learned potential PET-MAD, and not DFT, 3 runs (140 atoms): 24 to 32 s each on 4 vCPUs (AMD EPYC, Intel Xeon).", "PBEsol relaxation, in VASP, 7 runs (140 atoms): 239 to 4,064 s each on 32 vCPUs (AMD EPYC, Intel Xeon).", "r²SCAN single point with optical matrix elements, in VASP, 3 runs (140 atoms): 819 to 2,283 s each on 32 vCPUs (AMD EPYC).", "PBEsol single point with optical matrix elements, in VASP, 3 runs (140 atoms): 672 to 953 s each on 32 vCPUs (AMD EPYC, Intel Xeon).", "LDA single point with optical matrix elements, in VASP, 3 runs (140 atoms): 809 to 1,224 s each on 32 vCPUs (AMD EPYC)."]}